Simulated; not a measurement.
{"formula": "Zr3GaC", "space_group": "Cmcm", "property": "phonon-limited electrical resistivity", "method": {"name": "Harmonic phonons and their coupling to the electrons by linear response in r²SCAN, without spin–orbit coupling, and then the Boltzmann equation, whose result our own script scales to the converged plasma energy", "program": "dft", "known_error": "In our tests it gave 0.35 to 1.6 times the measured resistivities of 37 compounds, and typically 0.85 times."}, "notes": ["The mesh of phonons stands for a supercell 12 Å wide. The electrons' smearing of 0.4 eV, with which the phonons were calculated, can hide a weak charge-density wave. For the sums over the Fermi surface, the phonons and their coupling were interpolated onto a much denser mesh.", "The resistivity that is given without an axis is the inverse of the conductivity's mean over directions, the mean free path is a mean too, and the plasma energy a root mean square.", "In our tests on 20 superconductors, λ in r²SCAN was typically 1.5 times the value inferred from experiment."], "caution": "Some of these results are doubtful; see the notes after them.", "values": {"resistivity_300K_microohm_cm": 41, "resistivity_by_axis_300K_microohm_cm": {"a": 22, "b": 81, "c": 69}, "resistivity_rise_300K_percent_per_K": 0.38, "resistivity_77K_microohm_cm": 5.9, "resistivity_of_8nm_wire_along_best_of_three_axes_300K_microohm_cm": 27, "current_weighted_mean_free_path_300K_nm": 3.7, "drude_lifetime_300K_fs": 8.4, "electronic_thermal_conductivity_by_wiedemann_franz_300K_W_per_m_K": 18, "plasma_energy_eV": 3.8, "plasma_energy_by_axis_eV": {"a": 5.4, "b": 2.5, "c": 2.7}, "root_mean_square_fermi_speed_1e6_m_per_s": 0.4, "states_of_both_spins_at_fermi_level_per_eV_per_atom": 0.62, "electron_phonon_coupling_lambda": 0.44, "transport_electron_phonon_coupling": 0.53, "phonon_energy_below_which_half_of_the_transport_coupling_lies_meV": 19, "phonon_energy_below_which_half_of_the_resistivity_at_77K_lies_meV": 15}, "structure": {"cell": {"a": 3.424, "b": 11.528, "c": 9.026}, "sites": [["Zr", "4c", 0, 0.0501, 0.25], ["Zr", "8f", 0, 0.3718, 0.0472], ["Ga", "4c", 0, 0.7479, 0.25], ["C", "4a", 0, 0, 0]], "relaxed_in": "r²SCAN", "starting_structure": "a calculated one from the Alexandria database"}, "ground_state": {"method": "r²SCAN", "program": "dft", "energy_above_hull_meV_per_atom": 0, "magnetic_order": "none"}, "notes_on_the_results": {"notes": ["In μΩ cm, the resistivity is 1207 times the transport coupling, λ_tr, over the square of the plasma energy in eV, times 0.93 for how fully 300 K excites the phonons, and times 0.98 for the rest: the current favours the states that scatter least, and the bands change within kT of the Fermi level. The rise with temperature and the value at 77 K are by Ziman's formula, which at 77 K lay 10 to 80% above the full Boltzmann equation in our tests.", "The wire is a square one along a, the best of three directions at right angles, whose walls scatter every electron diffusely. Wires in other directions may differ: in our two tests on cubic metals, they gave up to 7% more in NiAl, and about twice as much in ReO₃.", "The mean free path isn't scaled to the converged plasma energy, and its convergence with the mesh for the Fermi surface wasn't checked. With an eighth of the points on the mesh for the Fermi surface, the resistivity comes out within 1%, and the wire's differs by 1%. The full mesh's density of states is within 3% of the converged one. The phonons' own mesh wasn't refined. At q = (0, 0, 0.5), q = (0, 1, 0), q = (0.5, 0.5, 0) and q = (0.5, 0.5, 0.5) in the reciprocal axes of the cell that is given, where a distortion would double the primitive cell, the phonons are merely interpolated, so an instability there could be missed."]}, "run_times": {"this_property": ["r²SCAN single point, 2 runs (10 atoms): 16 s (81 k-points) and 26 s (576 k-points) on 4 vCPUs.", "r²SCAN relaxation (10 atoms, 288 k-points, 3 steps): 14 s on 16 vCPUs (AMD EPYC).", "r²SCAN DFPT electron–phonon coupling with its ground state, Boltzmann resistivity and Eliashberg equations (10 atoms, 270 k-points, 10-point q-mesh, 5,120-point fine k- and q-mesh): 63 min on 60 vCPUs (Intel Xeon).", "Together these used 63 vCPU-hours."]}}